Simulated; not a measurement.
{"property": "XPS core-level shifts at a defect", "host": "bixbyite In₂O₃", "formula": "In2O3", "space_group": "Ia-3", "defect": "Hg on a site of In", "symbol": "Hg_In(-1)", "charge": -1, "series": ["Core-level shifts of the host's atoms around a guest on a site of In in bixbyite In₂O₃"], "method": "Every value is calculated by DFT, and not measured, in the plane-wave PAW program VASP 6.6.1. The cell has 160 sites, on a lattice from r²SCAN in our DFT code, with one mean-value k-point, a cutoff of 410 eV and the PAW files Hg, In_d and O. The start is the lowest state of this charge in an earlier search of many sites, shapes and spins, in r²SCAN and HSE06. Its relaxation is in the meta-GGA r²SCAN, as a closed shell. That state's bonds, charges and core levels are used to choose at most three atoms, within 5.5 Å of the defect. On that structure, r²SCAN, the screened hybrid HSE06 and the GGA PBEsol give each one's binding energy as the difference of two total energies (ΔSCF), without and with a whole core hole. Its electron leaves the cell, the valence electrons relax, and the atoms and the other core electrons are held. The hole has no spin, and there is no spin–orbit coupling. Such an energy holds a constant of the PAW file, so only its shift is given, from a reference in the same supercell. Our own code aligns each cell with the perfect one by its far atoms' core levels, and takes out the potential of a charged defect's images, as Kumagai and Oba's point charges (Phys. Rev. B 89, 195205) in the crystal's calculated static permittivity. Bader charges are from critic2, with the smooth valence density summed in the whole density's basins, so they can differ from all-electron ones. The warm-ups start from neutral atoms' density, which in a charged cell draws a harmless warning from VASP's mixer (BRMIX).", "definitions": "A positive shift is to a higher binding energy. It's that between two peaks of one sample, with one Fermi level, in the limit of few defects. A defect that moves the Fermi level also moves all the peaks together, which isn't counted. A charged defect's own potential is counted, with no screening by free carriers or by a nearby defect of the other sign. The initial-state part is from the Kohn–Sham core level in the ground state, and the screening part is the rest, which is negative where the electrons screen the hole better than at the reference. The final state is the one that an SCF with a closed shell reached, and there are no satellites, widths or intensities. Few atoms lie beside a dilute defect, so a shift doesn't show that its peak could be seen. A small v is a vacancy.", "lab_check": "This method missed its lab check, whose mark was a mean miss of 25%. On 36 shifts of a host's atom with one or two known bonds changed, r²SCAN's mean miss was 0.63 eV, or 56% of the measured shifts' mean size (59% in HSE06 and 52% in PBEsol). Of the 34 that were measured at 0.3 eV or more, it gave 33 the right sign and 1 almost no shift, but it gave the smaller shift of Si–H in silicon the wrong sign. All are lines of O, C, Si, Ge or As, so no metal's line was checked, and none was measured at a lone defect in a bulk crystal. They are of the same bond at a surface, at an interface or in a film, where its strain, screening and charge differ. Our shift was too large in 13 of the 14 where our defect was charged (mostly O–H), and too small in 15 of the 22 where it was neutral. On 6 shifts between two forms of a guest, mostly in heavily doped or implanted samples, r²SCAN's mean miss was 2.55 eV (89%), with every sign right. Most of that miss is from two shifts in SiO₂ between forms of opposite charge, which it made about 2.5 times too large.", "known_error": "In our tests in r²SCAN, a cell about twice as large moved 35 shifts at 16 charged defects by a mean 0.02 eV (1.5% of their mean size) and at most 0.08, and 12 shifts at 6 neutral ones by a mean 0.04 eV (6%) and at most 0.15, at a deep defect in silicon. A cutoff of 600 eV with harder PAW files for the light elements moved 20 shifts by a mean 0.01 eV (0.7%). Like atoms' core levels in the perfect cells differ by up to 0.04 eV, and mostly by under 0.01, so a shift of under 0.1 eV means little. Searching 47 defects again, with three times the random moves, found a state that was over 0.1 eV lower at 5 of their 154 stable charges (3%), all in oxides.", "notes": ["Hg's own line isn't given, as this defect is the reference for Hg's other forms in this crystal."], "lines": [{"line": "O 1s", "atom": "O7", "which": "the O whose bonds the defect changes most, or one of several such, which is on or near a site of its own, 2.4 Å from the nearest part of the defect", "neighbours_in_r²SCAN": "3 In at 2.09 to 2.17 Å and 1 Hg at 2.41 Å", "Bader_charge_in_r²SCAN_e": -1.24, "against": "the line of O in the perfect crystal", "shift_eV": {"r²SCAN": -0.71, "HSE06": -0.71, "PBEsol": -0.66}, "agreement_between_methods": "The three methods agree on the sign. They span 0.05 eV, or 7% of their mean size.", "parts_in_r²SCAN_eV": {"initial_state": -0.61, "screening": -0.1}, "alignment_and_images_included_in_r²SCAN_eV": -0.33, "reference_sites_in_r²SCAN": [{"neighbours": "4 In at 2.13 to 2.23 Å", "Bader_charge_e": -1.29}]}, {"line": "In 3d", "atom": "In11", "which": "of the In at and around the defect, the one with the largest initial-state shift, which is on or near a site of its own, 3.4 Å from the nearest part of the defect", "neighbours_in_r²SCAN": "6 O at 2.12 to 2.21 Å", "Bader_charge_in_r²SCAN_e": 1.94, "against": "the line of In on the same kind of site in the perfect crystal", "shift_eV": {"r²SCAN": -0.44, "HSE06": -0.45, "PBEsol": -0.42}, "shift_from_the_mean_line_of_all_its_sites_eV": {"r²SCAN": -0.48, "HSE06": -0.49, "PBEsol": -0.45}, "agreement_between_methods": "The three methods agree on the sign. They span 0.03 eV, or 7% of their mean size.", "parts_in_r²SCAN_eV": {"initial_state": -0.43, "screening": -0.01}, "alignment_and_images_included_in_r²SCAN_eV": -0.33, "reference_sites_in_r²SCAN": [{"is_this_atom's": true, "share": 0.25, "neighbours": "6 O at 2.18 Å", "Bader_charge_e": 1.94, "shift_from_the_mean_eV": -0.04}, {"share": 0.75, "neighbours": "6 O at 2.13 to 2.23 Å", "Bader_charge_e": 1.93, "shift_from_the_mean_eV": 0.01}]}], "structure_in_r²SCAN": {"shape": "One Hg lies on a 6-fold site of In, with 6 O at 2.25 to 2.41 Å. The site of In that holds Hg is of kind 2 of 2, which has 6 O at 2.13 to 2.23 Å in the perfect crystal.", "largest_force_eV_per_Å": 0.02, "triplet_above_the_closed_shell_at_this_structure_and_k_point_eV": 1.77, "nearest_and_most_shifted_atoms": {"columns": "atom, x, y and z (Å from the defect's middle), Bader charge (e), and initial-state shift (eV; In 3d and O 1s) from its own site in the perfect crystal, or for one of the defect's own atoms from its reference", "rows": ["Hg1 0.000 0.000 0.000 +1.04 –", "O2 1.199 -1.586 1.051 -1.22 -0.45", "O3 -1.201 -1.586 -1.049 -1.22 -0.46", "O4 -1.284 1.329 -1.533 -1.24 -0.50", "O5 1.283 1.329 1.535 -1.24 -0.51", "O6 1.693 0.945 -1.430 -1.24 -0.60", "O7 -1.694 0.944 1.432 -1.24 -0.61", "In8 2.540 -0.302 2.208 +1.93 -0.38", "In9 -2.542 -0.303 -2.206 +1.93 -0.38", "In10 2.529 2.247 0.019 +1.94 -0.43", "In11 -2.530 2.246 -0.017 +1.94 -0.43", "In12 0.345 2.239 -2.530 +1.93 -0.41", "In13 -0.346 2.238 2.532 +1.93 -0.41", "In14 2.552 -2.857 0.014 +1.93 -0.31", "In15 -2.554 -2.857 -0.012 +1.93 -0.31", "In16 -0.346 -2.850 -2.548 +1.92 -0.31"]}, "primitive_cell_Å": ["5.0785 5.0785 5.0785", "5.0785 -5.0785 -5.0785", "-5.0785 5.0785 -5.0785"], "supercell_matrix": [[-1, 1, 0], [-1, -1, -2], [-1, -2, -1]], "nearest_image_Å": 14.4}, "run_times": ["r²SCAN relaxation in VASP, with core levels and a triplet's single point (160 atoms): 1,501 s on 16 vCPUs (AMD EPYC).", "r²SCAN relaxation of the perfect cell in VASP, with core levels and Bader charges (160 atoms): 545 s on 16 vCPUs (AMD EPYC).", "r²SCAN single point in VASP, and its Bader charges in critic2, 2 runs (160 atoms): 460 to 965 s each on 16 vCPUs (AMD EPYC).", "r²SCAN single points without a core hole and with each, in VASP, from a semilocal warm-up, 3 runs (160 atoms): 1,473 to 2,514 s each on 16 vCPUs (AMD EPYC).", "HSE06 single point without a core hole, in VASP, from a semilocal warm-up, 2 runs (160 atoms): 1,614 to 1,654 s each on 16 vCPUs (AMD EPYC, Intel Xeon).", "HSE06 single point with a core hole, in VASP, from a semilocal warm-up, 5 runs (160 atoms): 1,408 to 2,764 s each on 16 vCPUs (AMD EPYC, Intel Xeon).", "PBEsol single points without a core hole and with each, in VASP, from a semilocal warm-up, 3 runs (160 atoms): 446 to 1,126 s each on 16 vCPUs (AMD EPYC).", "PBEsol single point without a core hole, in VASP, from a semilocal warm-up (160 atoms): 215 s on 16 vCPUs (AMD EPYC)."]}